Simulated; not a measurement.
{"formula": "FrBe2F5", "space_group": "C2", "property": "electric field gradients and quadrupole couplings", "method": {"name": "r²SCAN", "program": "dft", "known_error": "In our tests on 74 crystals, 83 quadrupole couplings of various elements lay typically 10% from the measured ones, and within 25% four times in five, though small ones can be far off."}, "notes": ["The gradients are for atoms at rest. Vzz is the tensor's principal value of largest size. A coupling is the size of eQVzz/h, for the isotope's tabulated quadrupole moment Q (Stone, IAEA, INDC(NDS)-0833, 2021). A site's number counts its element's sites in the structure's order.", "We haven't compared a gradient at Fr with measurement, so the known error doesn't cover it.", "The values leave out spin–orbit coupling.", "The remaining notes are on the crystal's structure and ground state.", "Nearly all the compounds of Fr from which the hull is built are copies of like elements' compounds, so a missing competing phase is likelier than usual.", "The gap of a halide in r²SCAN is typically 25 to 35% too narrow, by our tests.", "With spin–orbit coupling a gap in r²SCAN is usually too narrow, so it needn't be nearer the real one than the gap without."], "structure": {"cell": {"a": 8.484, "b": 4.617, "c": 6.676, "beta": 93.84}, "sites": [["Fr", "2a", 0, 0, 0], ["Be", "4c", 0.1664, 0.5946, 0.5785], ["F", "2b", 0, 0.7171, 0.5], ["F", "4c", 0.1647, 0.4836, 0.7883], ["F", "4c", 0.2142, 0.3561, 0.4269]], "relaxed_in": "r²SCAN", "starting_structure": "a guess, made by putting other elements into another crystal's structure, with its cell estimated from like compounds, by learned potentials and a fit to DFT's volumes"}, "values": {"sites": {"Fr": {"Vzz_1e21_V_per_m2": 9.99, "asymmetry": 0.72}, "Be": {"Vzz_1e21_V_per_m2": -0.33, "asymmetry": 0.13, "Vzz_axis": "towards a neighbouring F", "isotope": "9Be", "quadrupole_coupling_size_MHz": 0.424, "highest_NQR_line_MHz": 0.213}, "F1": {"Vzz_1e21_V_per_m2": 9.07, "asymmetry": 0.24}, "F2": {"Vzz_1e21_V_per_m2": 5.54, "asymmetry": 0.07}, "F3": {"Vzz_1e21_V_per_m2": 9.16, "asymmetry": 0.26}}}, "ground_state": {"method": "r²SCAN", "program": "dft", "energy_above_hull_meV_per_atom": 10, "magnetic_order": "none"}, "notes_on_the_results": {"notes": ["Among the atoms of Be, Vzz lies along 2 different directions.", "The remaining notes are on the crystal's structure and ground state.", "The crystal lies 10 meV per atom above another structure of this formula, one built by analogy with a form of CsBe₂F₅, in space group P4_132."]}, "run_times": {"this_property": ["r²SCAN single point with electric field gradients (8 atoms, 320 k-points): 31 s on 4 vCPUs (Intel Xeon)."]}}